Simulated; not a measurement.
{"property": "capture of carriers at a defect's level", "host": "wurtzite AlN", "formula": "AlN", "space_group": "P6_3mc", "defect": "Co on a site of Al", "symbol": "Co_Al", "level": "(-1/-2)", "series": ["Capture at the levels of Co_Al in wurtzite AlN", "Capture at the (-1/-2) level of Co_Al in wurtzite AlN, alone and with a neighbouring defect", "Capture at the (-1/-2) level of defects on a site of Al in wurtzite AlN", "Capture at the (-1/-2) level of Co on a cation's site, in several hosts"], "method": "Every value is calculated by DFT, and not measured, in our plane-wave PAW DFT code. Each is under its method's name: the screened hybrid HSE06; DD-r²SCAN, which is r²SCAN with a share of 1/ε∞ = 0.236 of unscreened exact exchange; the middle-range hybrid HISS; or plain r²SCAN, whose gap is too narrow. The cell has 160 sites, on r²SCAN's lattice, with one mean-value k-point and smooth cutoffs centred on 480 eV (HSE06 and HISS) and 510 eV (DD-r²SCAN and r²SCAN). Each charge's start came from a search of many sites, shapes and spins in r²SCAN and HSE06. HSE06 relaxed those starts. To find two states that a downhill path joins, one charge's structure is then given the other charge and relaxed. Each method relaxed both states at those spins, and followed each along the line through the minima, with closed shells kept unpolarised. Lower electronic states were searched for at both minima's structures, and not at the other points. The points take a looser SCF tolerance than the default, which moved a test's energy by under 0.2 meV. Where the carrier leaves its orbital on the defect, the difference of the two curves is extended as a straight line. Levels have Kumagai and Oba's correction (Phys. Rev. B 89, 195205), and count from that method's own band edges. The ions beyond the cell are added, as a second vibration that a point charge displaces, to the relaxation energies, Huang–Rhys factors, light, barriers and cross-sections. Cross-sections follow Alkauskas, Yan and Van de Walle (Phys. Rev. B 90, 075202), on each method's anharmonic curves. All take HSE06's electron–phonon coupling with the bands within 26 meV of the edge, uncorrected for the cell's charge, and a point charge's Sommerfeld factor at HSE06's harmonic mean mass. That analysis is by our own code. There is no spin–orbit coupling, dispersion term, vibrational entropy or narrowing of the gap by vibrations.", "lab_check": {"result": "This kind missed most of the marks that were set before it was compared with measurements. Only its levels passed. The figures are HSE06's, mostly for Si, Ge and GaN, and no gate oxide or silicon nitride was checked.", "levels": "Passed in HSE06 and DD-r²SCAN, and missed in the other two. 55 of 57 were found, and missed by 0.13 eV on average (10% of the gap), and by up to 0.67. DD-r²SCAN's missed by 0.13, HISS's by 0.18 and r²SCAN's by 0.28. Differences within a host missed by 0.14 eV, which is 90% of their mean size, though those over 0.2 eV had the right sign in 93% of pairs. The only three in oxides (Ga₂O₃ and ZnO) were all about 0.4 eV too shallow (34 to 71% of their depth). HSE06's gaps of GaN and AlN are 8% too narrow, and the other hybrids' 5 to 16% too wide. Oxides' gaps may be further off.", "relaxation_energies": "Missed. 20 were too large by 0.17 eV on average (53% of the measured mean), as an offset and not a factor, and the other hybrids' were larger still. In GaN about 0.07 eV of that comes from how the measured ones are defined. Changes within a host were good to 28%, and those over 0.1 eV had the right sign in 96% of pairs. Ten phonon energies were 37% too low, largely as they leave out the ions beyond the cell.", "light": "Missed. All 16 energies were too low, by 0.45 eV on average (17%; DD-r²SCAN's missed by 12% and HISS's by 11%) and by up to 1.3 in ZnO, though changes over 0.2 eV within a host all had the right sign. Ten widths in GaN were within 11% on average, but their order was unreliable.", "cross_sections": "Missed badly. 30 of 44 got a value. The 16 that release under three times their relaxation energy were off by a median factor of 10, and by up to 10⁵. The other 14 were off by a median factor of about 6,000, and by up to 10¹⁰ or more, nearly all too low, as were all 7 at attractive centres.", "barriers": "Missed. The cross-sections' own had a value for only 11, which missed by 0.02 eV on average, or as much as their size. Of the 16 classical barriers on the curves, 8 were under 0.1 eV, and the rest were 0.12 to 2.3 eV. So a high barrier or a small cross-section here doesn't show that the real capture is slow."}, "known_error": "A random sample, of 69 levels of 25 defects, was repeated in HSE06 in a cell about twice as large, at one k-point. In gaps over 2 eV the levels moved by 0.3% of the gap on average, the relaxation energies by 1.5% of their mean and the barriers by 5% of theirs. In narrower gaps those were 1.3%, 7% and 27%, the last mostly in a few cases. Cross-sections typically moved under twofold, but at worst by over 10⁵ (in Ge). By the later, fuller set of those repeats, about one in nine distances between the minima, and one in seven Huang–Rhys factors, moved by 10% or more. Searching 26 crossings in all coordinates changed their barriers by about 20% of their mean, and lowered 5 by over 0.1 eV. In a small cell, VASP's HSE06 repeated 172 sums of the two relaxation energies to 0.3% of their mean in the wider gaps, and to 0.5% in the narrower. In one more it ended in another electronic state, and was 55% higher. A barrier that rests on an extended curve is rough. Searching 47 defects again, with three times the random moves, found a state that was over 0.1 eV lower at 5 of their 154 stable charges (3%), all in oxides.", "definitions": "Q is the mass-weighted distance along the straight line from the higher charge's minimum (x = 0) to the lower's (x = 1). A charge's relaxation energy is its energy at the other's structure above its own minimum. Its phonon energy is from the cell's curvature along Q about that minimum, and its Huang–Rhys factor counts the phonons in its relaxation. A barrier on the curves is the least classical energy at which the two states meet, with the carrier at its band's edge. Tunnelling or a crossing off the line can make a real activation energy far lower, and a repulsive centre's field adds to it. Marcus's is (released − λ)²/4λ, for the mean relaxation energy λ, where the two are within twofold. A capture is inverted if it releases more than the final charge's relaxation energy. Light's energies are vertical ones, between the level and that band's edge. They're given where they lie in the gap and both charges keep the carrier on the defect, and don't show that it glows. A width is at half height, for a Gaussian. It takes one vibration along the line for all those in the cell, and so is narrower than they would give wherever soft and stiff ones both take part. A cross-section is for direct capture by many phonons alone, into one final structure, and is the coefficient over √(3kT/m), with the density-of-states mass. It leaves out capture through excited or hydrogen-like states, other vibrations, Auger capture and light, so a real one can be far larger. The carrier is taken to be in its band, though many oxides trap holes by themselves. A host's atom between the sites, with an empty site beside it, has sometimes just swung aside by about 1 Å, with its bonds whole. A small v is a vacancy.", "notes_with_values_in_HSE06_unless_they_name_another_method": ["Some of these results are doubtful; see the notes after them."], "band_gap_eV": {"HSE06": 5.59, "DD-r²SCAN": 6.65, "HISS": 6.62, "r²SCAN": 4.91}, "level_above_valence_band_eV": {"HSE06": 5.53, "DD-r²SCAN": 6.2, "HISS": 6.07, "r²SCAN": 4.73}, "distance_between_the_minima_u½Å": {"HSE06": 1.03, "DD-r²SCAN": 0.89, "HISS": 0.95, "r²SCAN": 1.3}, "longest_move_of_an_atom_Å": {"HSE06": 0.13, "DD-r²SCAN": 0.13, "HISS": 0.13, "r²SCAN": 0.13}, "part_of_each_relaxation_energy_from_ions_beyond_the_cell_eV": 0.2, "states": [{"charge": -1, "net_spin_μB": 3, "structure_in_HSE06": "One Co lies on a 4-fold site of Al, with 4 N at 2.01 to 2.03 Å.", "relaxation_energy_eV": {"HSE06": 0.68, "DD-r²SCAN": 0.7, "HISS": 0.73, "r²SCAN": 0.69}, "phonon_energy_meV": {"HSE06": 64, "DD-r²SCAN": 74, "HISS": 72, "r²SCAN": 50}, "Huang_Rhys_factor": {"HSE06": 9.4, "DD-r²SCAN": 8.5, "HISS": 9.2, "r²SCAN": 11.0}}, {"charge": -2, "net_spin_μB": 2, "structure_in_HSE06": "One Co lies on a 4-fold site of Al, with 4 N at 2.03 to 2.14 Å.", "relaxation_energy_eV": {"HSE06": 0.62, "DD-r²SCAN": 0.65, "HISS": 0.68, "r²SCAN": 0.58}, "phonon_energy_meV": {"HSE06": 57, "DD-r²SCAN": 67, "HISS": 65, "r²SCAN": 43}, "Huang_Rhys_factor": {"HSE06": 9.2, "DD-r²SCAN": 8.5, "HISS": 9.1, "r²SCAN": 11.0}}], "electron_capture": {"reaction": "Co_Al(-1) + e⁻ → Co_Al(-2)", "centre": "repulsive", "energy_released_eV": {"HSE06": 0.06, "DD-r²SCAN": 0.45, "HISS": 0.54, "r²SCAN": 0.18}, "barrier_on_the_curves_eV": {"DD-r²SCAN": 0.02, "HISS": 0.01, "r²SCAN": 0.08}, "Marcus's_barrier_eV": {"HSE06": 0.13, "DD-r²SCAN": 0.02, "HISS": 0.01, "r²SCAN": 0.08}, "absorbed_light_that_frees_the_carrier_eV": {"HSE06": 0.74, "DD-r²SCAN": 1.15, "HISS": 1.28, "r²SCAN": 0.87}, "direct_multiphonon_cross_section_at_300_K_cm²": {"HSE06": 6.6e-20, "DD-r²SCAN": 3.3e-18, "HISS": 4.9e-18, "r²SCAN": 9.5e-19}, "its_range_among_the_hybrids_in_decades": 1.9, "in_HSE06": {"coupling_eV_per_u½Å": 0.027, "coupling_taken_at": "Co_Al(-2)", "Sommerfeld_factor_at_300_K": 0.0077, "coefficient_at_300_K_cm³_per_s": 1.4e-12, "cross_section_cm²": {"150 K": 7e-21, "450 K": 2.6e-19}, "its_activation_energy_near_300_K_eV": 0.09}}, "hole_capture": {"reaction": "Co_Al(-2) + h⁺ → Co_Al(-1)", "centre": "attractive", "energy_released_eV": {"HSE06": 5.53, "DD-r²SCAN": 6.2, "HISS": 6.07, "r²SCAN": 4.73}, "barrier_on_the_curves_eV": {"HSE06": "over 2.5", "DD-r²SCAN": "over 2.5", "HISS": "over 2.5", "r²SCAN": "over 2.5"}, "Marcus's_barrier_eV": {"HSE06": "over 2.5", "DD-r²SCAN": "over 2.5", "HISS": "over 2.5", "r²SCAN": "over 2.5"}, "emitted_light_eV": {"HSE06": 4.85, "DD-r²SCAN": 5.5, "HISS": 5.34, "r²SCAN": 4.04}, "its_width_at_0_K_eV": {"HSE06": 0.54, "DD-r²SCAN": 0.57, "HISS": 0.58, "r²SCAN": 0.52}, "doubts_on_the_cross_section": "In HSE06 the capture releases over three times its relaxation energy, where one vibration gives far too little, and other routes usually take over. The coupling along the line is very weak, as it is where symmetry forbids it, so other vibrations, or a band just past the edge, may carry the capture. An attractive centre often captures much faster through its hydrogen-like states.", "direct_multiphonon_cross_section_at_300_K_cm²": {"HSE06": "under 1e-24", "DD-r²SCAN": "under 1e-24", "HISS": "under 1e-24", "r²SCAN": "under 1e-24"}, "in_HSE06": {"coupling_eV_per_u½Å": 0.0024, "coupling_taken_at": "Co_Al(-2)", "Sommerfeld_factor_at_300_K": 32.0}}, "agreement_between_methods": {"the_level_lies": {"in the gap's upper half": "HSE06, DD-r²SCAN, HISS and r²SCAN"}, "the_lower_barrier_on_the_curves_is": {"the electron's": "HSE06, DD-r²SCAN, HISS and r²SCAN"}, "the_electron's_capture_is": {"not inverted": "HSE06, DD-r²SCAN, HISS and r²SCAN"}, "the_hole's_capture_is": {"inverted": "HSE06, DD-r²SCAN, HISS and r²SCAN"}, "range_of_λ_among_the_hybrids_as_percent_of_its_mean": 8}, "atoms_in_HSE06": {"orbital_that_takes_the_carrier": "By Löwdin's projections at x = 0.5 and one k-point, which can make like atoms differ, it has 79% on Co1 (mostly d), and 1% on the half of the atoms that is furthest from the defect.", "bonds_and_near_distances_that_change_most_Å_from_-1_to_-2": ["N4–Co1 2.033 → 2.144", "N1–Co1 2.015 → 2.120", "N2–Co1 2.015 → 2.119", "Al3–N1 1.842 → 1.806", "Al2–N2 1.842 → 1.806", "N4–Al1 1.845 → 1.809"], "columns": "atom | place at x = 0, in Å from the defect's middle | move to x = 1, in Å | moments at x = 0 and 1, in μB | Bader charges likewise", "nearest_atoms": ["Co1 | 0.00 0.00 0.00 | 0.00 0.07 0.02 | 2.58 1.87 | 1.13 0.63", "N1 | 1.65 -0.96 -0.64 | 0.05 -0.04 -0.02 | 0.06 0.01 | -2.33 -2.39", "N2 | -1.65 -0.96 -0.64 | -0.05 -0.04 -0.02 | 0.06 0.01 | -2.33 -2.39", "N3 | 0.00 1.91 -0.64 | 0.00 0.07 -0.02 | 0.06 0.04 | -2.33 -2.37", "N4 | 0.00 0.00 2.03 | 0.00 0.00 0.13 | 0.06 0.01 | -2.34 -2.40", "Al1 | -1.55 -0.90 2.48 | 0.01 0.00 -0.01 | 0.01 0.00 | 2.48 2.48", "Al2 | -1.56 -2.69 -0.02 | 0.02 0.02 0.01 | 0.01 -0.01 | 2.48 2.48", "Al3 | 1.56 -2.69 -0.02 | -0.02 0.02 0.01 | 0.01 -0.01 | 2.48 2.48"]}, "curves_in_HSE06": {"columns": "x | Q in u½Å | the cell's energy in eV above its own minimum, of Co_Al(-1) | of Co_Al(-2). Brackets mark a point that the curve leaves out, as one charge's electrons are changing their state there or before it, and a dash one that wasn't obtained.", "points": ["-2.13 | -2.19 | 2.611 | –", "-1.58 | -1.63 | 1.411 | –", "-1.06 | -1.09 | 0.611 | –", "-0.53 | -0.54 | 0.147 | (0.983)", "0.00 | 0.00 | 0.000 | 0.421", "0.25 | 0.26 | 0.032 | 0.235", "0.50 | 0.51 | 0.125 | 0.103", "0.75 | 0.77 | 0.277 | 0.026", "1.00 | 1.03 | 0.485 | 0.000", "1.58 | 1.63 | 1.173 | 0.135", "2.24 | 2.30 | 2.248 | 0.589", "2.93 | 3.01 | 3.688 | 1.388", "3.67 | 3.78 | 5.548 | 2.589"]}, "host_crystal": {"primitive_cell_Å": ["3.1071 0.0000 0.0000", "-1.5536 2.6908 0.0000", "0.0000 0.0000 4.9789"], "supercell_matrix": [[-4, 0, 0], [1, -2, 2], [2, 5, 0]], "nearest_image_Å": 12.4, "means_over_directions_in_r²SCAN": {"optical_permittivity": 4.24, "static_permittivity": 8.23, "mean_longitudinal_optical_phonon_meV": 113}, "masses_of_one_band_and_valley_in_HSE06": {"electron": {"density_of_states": 0.3, "harmonic_mean": 0.3}, "hole": {"density_of_states": 1.6, "harmonic_mean": 0.64}}}, "notes_on_the_results": {"notes_with_values_in_HSE06_unless_they_name_another_method": ["In DD-r²SCAN and r²SCAN a second electron changes its orbital between the two states, so a real capture probably passes through an excited state."]}, "run_times": ["HSE06 relaxation and search for lower electronic states in our DFT code, 3 runs (160 atoms): 18 to 66 s each on one H100.", "HSE06 in our DFT code: both charges' relaxations, the points of both curves, and the searches for lower electronic states (160 atoms): 223 s on one H100.", "HSE06 relaxation of the perfect supercell, and band edges in the primitive cell, in our DFT code (160 atoms): 16 s on one H200.", "HSE06 electron–phonon couplings with the band edges in our DFT code (160 atoms): 87 s on one H100.", "DD-r²SCAN in our DFT code: both charges' relaxations, the points of both curves, and the searches for lower electronic states (160 atoms): 280 s on one H100.", "DD-r²SCAN relaxation of the perfect supercell, and band edges in the primitive cell, in our DFT code (160 atoms): 17 s on one H200.", "HISS in our DFT code: both charges' relaxations, the points of both curves, and the searches for lower electronic states (160 atoms): 310 s on one H100.", "HISS relaxation of the perfect supercell, and band edges in the primitive cell, in our DFT code (160 atoms): 34 s on one H200.", "r²SCAN in our DFT code: both charges' relaxations, the points of both curves, and the searches for lower electronic states (160 atoms): 2,060 s on 32 vCPUs (Intel Xeon).", "r²SCAN relaxation of the perfect supercell, and band edges in the primitive cell, in our DFT code (160 atoms): 12 s on one H200."]}